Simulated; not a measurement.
{"formula": "Ga4GeSb2Te", "space_group": "I-42m", "property": "Seebeck coefficient against doping and temperature", "of": {"carriers": "electrons"}, "method": {"name": "Boltzmann equation at a constant relaxation time, on r²SCAN's bands with spin–orbit coupling and without rVV10", "program": "The DFT code and BoltzTraP2 26.3.1", "known_error": "In our tests on 18 doped crystals with gaps under 1 eV in r²SCAN, it missed 76 measured coefficients by 24 μV/K in the median, and nine in ten by under 100."}, "notes": ["BoltzTraP2 interpolated the bands from 237 k-points that symmetry leaves distinct, and misses further points near the edges by about 1 meV.", "The undoped values hang on the gap, and the coefficient above all on the assumption that electrons and holes have the same relaxation time. At 300 K they hold only for a perfect crystal, since a real one's defects can outnumber so few carriers.", "Each mass is that of one parabolic band with as many electrons and the same conductivity or Seebeck coefficient. Those are of the electrons alone, and count the undoped crystal's own among them.", "The values without an axis are for grains of all orientations side by side.", "While one sign of carrier conducts, the coefficient depends on how the relaxation time changes with energy, and not on its length. The second set of values has scattering in proportion to the density of states, which in doped crystals missed measurements by more, nearly always falling short, and sometimes had the wrong sign.", "Doping only moves the Fermi level in the static crystal's bands, which is crude at 10²¹ per cm³. Phonon drag and polarons are left out, and whether the crystal can be so doped or so heated isn't calculated.", "The remaining notes are on the crystal's structure and ground state.", "The ground state's two gaps alone don't show whether spin–orbit coupling has inverted the bands.", "Without spin–orbit coupling, a narrow gap in r²SCAN+rVV10 of a compound of Sb, Te, Hg or Tl can be too wide as well as too narrow.", "With spin–orbit coupling a gap in r²SCAN+rVV10 is usually too narrow, unless the bands are inverted, so it needn't be nearer the real one than the gap without."], "caution": "Some of these results are doubtful; see the notes after them.", "structure": {"cell": {"a": 6.022, "c": 12.047}, "sites": [["Ga", "8i", 0.228, 0.228, 0.1223], ["Ge", "2a", 0, 0, 0], ["Sb", "4d", 0, 0.5, 0.25], ["Te", "2b", 0, 0, 0.5]], "relaxed_in": "r²SCAN+rVV10", "starting_structure": "a calculated one, made by putting other elements into a structure from the Materials Project or the Crystallography Open Database and relaxing it with the learned potential PET-OMat"}, "values": {"net_doping_per_cm3": [1e+18, 1e+19, 1e+20, 1e+21], "seebeck_coefficient_microvolt_per_K": {"300 K": [-310, -142, -55, null], "600 K": [-384, -238, -108, null], "900 K": [-204, -289, -159, null]}, "seebeck_coefficient_with_scattering_by_density_of_states_microvolt_per_K": {"300 K": [-191, -78, -14, null], "600 K": [-300, -148, -37, null], "900 K": [-217, -195, -64, null]}, "seebeck_coefficient_by_axis_microvolt_per_K": {"a": {"300 K": [-312, -144, -55, null], "600 K": [-387, -240, -109, null], "900 K": [-214, -293, -161, null]}, "c": {"300 K": [-307, -138, -53, null], "600 K": [-375, -232, -104, null], "900 K": [-180, -280, -154, null]}}, "conductivity_over_relaxation_time_1e18_per_ohm_m_s": {"300 K": [0.23, 2.0, 15, null], "600 K": [0.21, 1.8, 15, null], "900 K": [0.62, 1.7, 14, null]}, "conductivity_over_relaxation_time_by_axis_1e18_per_ohm_m_s": {"a": {"300 K": [0.23, 2.1, 17, null], "600 K": [0.22, 1.9, 16, null], "900 K": [0.66, 1.9, 15, null]}, "c": {"300 K": [0.21, 1.9, 13, null], "600 K": [0.19, 1.6, 13, null], "900 K": [0.56, 1.5, 12, null]}}, "undoped_seebeck_coefficient_microvolt_per_K": {"300 K": -336, "600 K": -194, "900 K": -147}, "undoped_seebeck_coefficient_with_scattering_by_density_of_states_microvolt_per_K": {"300 K": -455, "600 K": -272, "900 K": -198}, "undoped_seebeck_coefficient_by_axis_microvolt_per_K": {"a": {"300 K": -336, "600 K": -205, "900 K": -158}, "c": {"300 K": -338, "600 K": -170, "900 K": -119}}, "undoped_conductivity_over_relaxation_time_1e18_per_ohm_m_s": {"300 K": 0.00056, "600 K": 0.08, "900 K": 0.57}, "undoped_conductivity_over_relaxation_time_by_axis_1e18_per_ohm_m_s": {"a": {"300 K": 0.00058, "600 K": 0.083, "900 K": 0.59}, "c": {"300 K": 0.00052, "600 K": 0.074, "900 K": 0.51}}, "undoped_carriers_of_each_sign_per_cm3": {"300 K": 1700000000000000.0, "600 K": 3e+17, "900 K": 2.4e+18}, "fermi_level_above_the_conduction_band_bottom_eV": {"300 K": [-0.01, 0.07, 0.25, null], "600 K": [-0.1, 0.03, 0.23, null], "900 K": [-0.14, -0.04, 0.2, null]}, "conductivity_mass_in_electron_masses": {"300 K": [0.12, 0.14, 0.18, null], "600 K": [0.15, 0.16, 0.19, null], "900 K": [0.17, 0.17, 0.2, null]}, "seebeck_mass_in_electron_masses": {"300 K": [0.24, 0.26, 0.4, null], "600 K": [0.29, 0.31, 0.43, null], "900 K": [0.37, 0.38, 0.48, null]}, "highest_power_factor_over_relaxation_time_1e10_W_per_m_K2_s": {"300 K": 6.8, "600 K": 29, "900 K": 62}, "doping_at_that_power_factor_per_cm3": {"300 K": 5e+20, "600 K": 6e+20, "900 K": 7e+20}, "seebeck_coefficient_at_that_power_factor_microvolt_per_K": {"300 K": -33, "600 K": -66, "900 K": -93}, "with_a_coefficient_of_at_least_100_microvolt_per_K": {"highest_power_factor_over_relaxation_time_1e10_W_per_m_K2_s": {"300 K": 4.2, "600 K": 18, "900 K": 57}, "doping_at_that_power_factor_per_cm3": {"300 K": 2e+19, "600 K": 1e+20, "900 K": 5e+20}, "seebeck_coefficient_at_that_power_factor_microvolt_per_K": {"300 K": -112, "600 K": -101, "900 K": -100}}, "gap_of_these_bands_eV": 0.38}, "ground_state": {"method": "r²SCAN+rVV10", "program": "dft", "energy_above_hull_meV_per_atom": 5, "magnetic_order": "none"}, "notes_on_the_results": {"notes": ["The undoped crystal's own electrons and holes change the coefficient by 10 μV/K or more up to 10¹⁸ per cm³ at 600 K and up to 10¹⁹ at 900 K, and the second set's often at heavier doping and lower temperature too. Those values hang on the gap, and on giving electrons and holes the same relaxation time. r²SCAN usually makes a gap too narrow. HSE06 gives these bands a gap of 0.74 eV.", "The bands have a gap of 0.38 eV, against a gap of 0.57 eV without spin–orbit coupling.", "Within 0.3 eV of their bottom, the conduction bands have minima at Γ (one valley) and at the zone-boundary point k = (0.5, 0.5, 0) (2 valleys, 0.02 eV higher). Here k is in the reciprocal axes of the conventional cell. Valleys with a barrier of under 15 meV between them count as one.", "A null Seebeck coefficient at one doping is where the Fermi level would lie over 0.5 eV beyond the gap, which wasn't calculated.", "The highest power factor is sought among the dopings of 10¹⁷ to 10²¹ per cm³ that give the coefficient the carriers' own sign, and leave the Fermi level within 0.5 eV of the gap. At 300, 600 and 900 K it is still rising at one of those limits. At 300, 600 and 900 K its coefficient is under 100 μV/K in size, so the carriers' own conduction of heat would leave a poor thermoelectric."]}, "run_times": {"this_property": ["r²SCAN single point, 2 runs (8 atoms): 8 s (75 k-points) and 9 s (200 k-points) on 4 vCPUs (Intel Xeon).", "r²SCAN single point with band energies, 2 runs (8 atoms, 5×5×5 k-mesh): 10 s (bands at 7 k-points) and 20 s (bands at 70 k-points) on 4 vCPUs (Intel Xeon).", "r²SCAN+SOC single point with band energies, 4 runs (8 atoms, 5×5×5 k-mesh): from 19 s (bands at 27 k-points) to 49 s (bands at 105 k-points) on 16 vCPUs (AMD EPYC), summing to 2.6 min.", "BoltzTraP2, band interpolation and Boltzmann transport (8 atoms, 16 bands, 237 irreducible k-points): 11 s on 4 vCPUs (AMD EPYC).", "BoltzTraP2, band interpolation and search for valleys (8 atoms, 16 bands, 237 irreducible k-points): 8 s on 4 vCPUs (AMD EPYC).", "Together these used 46 vCPU-minutes."]}}